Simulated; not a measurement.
{"formula": "Sc2Rh5P2", "space_group": "P4/mmm", "property": "optical response and colour of a metal", "method": {"name": "r²SCAN", "program": "dft", "known_error": "In our tests on 21 metals, its reflectance near 633 nm missed the measured one by 4 percentage points in the median, but by 19 to 28 in copper, TiN and AuAl₂, and in an earlier test by 38 in VN."}, "notes": ["The spectrum is that of independent particles, without local fields or spin–orbit coupling. The free electrons' damping isn't calculated, but taken as 0.1 eV. The transitions between bands are smeared by 0.1 eV, and their lifetimes, which would smooth peaks and dips, are left out.", "A reflectance is a flat surface's at normal incidence, and the colour is that of its mirror reflection in daylight. They and ε are means over polarisations. The film is free-standing and has that mean ε, and the sunlight is AM1.5G. The sphere is far smaller than the wavelength, and a value for a range is a mean over photon energy.", "The lowest plasmon is taken as the first energy at which ε₁ rises through zero with an ε₂ under 2, or under 5 if that zero is sharp. The strongest peak of energy loss can lie far higher. Over 8 eV ε₁ often grazes zero, so the plasmon can be many eV wide, and another zero could have counted. Its energy hasn't been tested against measurement."], "structure": {"cell": {"a": 3.992, "c": 8.4}, "sites": [["Sc", "1a", 0, 0, 0], ["Sc", "1b", 0, 0, 0.5], ["Rh", "1c", 0.5, 0.5, 0], ["Rh", "4i", 0, 0.5, 0.2399], ["P", "2h", 0.5, 0.5, 0.3654]], "relaxed_in": "r²SCAN", "starting_structure": "a calculated one from the Alexandria database"}, "values": {"unscreened_plasma_energy_of_free_electrons_eV": 3.59, "least_unscreened_plasma_energy_over_polarisations_eV": 3.39, "polarisation_of_plasmon_and_onset": "none, as they are those of the mean ε", "lowest_plasmon_eV": 18.05, "interband_onset_eV": null, "reflectance_percent": {"450 nm": 56, "550 nm": 54, "633 nm": 64, "650 nm": 64}, "permittivity_at_633_nm": {"ε1": -8.3, "ε2": 27}, "interband_ε2": {"0.5 eV": 67, "0.75 eV": 46, "1 eV": 34, "1.25 eV": 34, "1.5 eV": 39, "2 eV": 24, "3 eV": 14, "5 eV": 9.2}, "plasmonic_quality_−ε1/ε2_at_633_nm": 0.31, "colour_CIELAB": {"L*": 80, "a*": 5, "b*": 1, "C*": 5}, "sunlight_absorbed_by_an_opaque_piece_percent": 40, "daylight_through_a_10_nm_film_percent": 22, "width_of_hyperbolic_range_eV": 0.0, "absorption_of_a_small_sphere_in_water_um2_per_um3": {"400 to 700 nm": 14, "700 to 1350 nm": 3.7}, "mean_interband_ε2_from_800_to_2500_nm": 42}, "ground_state": {"method": "r²SCAN", "program": "dft", "energy_above_hull_meV_per_atom": 17, "magnetic_order": "none"}, "notes_on_the_results": {"notes": ["The free electrons' plasma energy is 3.59 eV (3.7 across c and 3.4 along c). The mean ε₁ first rises through zero at 0.43 eV, but with an ε₂ of 73 that is too damped to count as a plasmon. The lowest zero that is sharp, or has little loss, is the plasmon at 18.05 eV.", "Up to 8 eV, the mean ε₂ of the transitions between bands has local peaks of 68 at 0.5 eV and 39 at 1.5 eV. It is already over 1 at 0.3 eV, the lowest energy that is looked at, so no onset is given. A clear window, in which it stays under 1 just above the plasmon, is looked for only where the plasmon lies under 5 eV.", "At 633 nm, depending on the polarisation, it reflects 63% across c and 67% along c, a contrast of 4 points.", "The absorption of a small sphere of it in water has no strong, clear peak between 0.5 and 5 eV, but rises to 58 μm² per μm³ by 5 eV. The sphere's plasmon needs ε₁ near −3.5 and a small ε₂.", "From 3.80 eV to 5.02 eV, ε₁ is negative for one polarisation and positive for another, and that is the widest of several such stretches. But to count as hyperbolic it has to be larger in size than ε₂ in both, and no such range is 0.05 eV wide. Within that stretch it comes nearest at 4.72 eV, where ε is −3.5 + 8.7i across c and 3.4 + 9.5i along c."]}, "run_times": {"this_property": ["r²SCAN single point with independent-particle optics (9 atoms, 432 k-points, 77 empty bands): 17 min on 4 vCPUs (AMD EPYC)."]}}